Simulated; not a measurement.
{"material": "amorphous SiO₂/largely crystalline HfO₂ with an oxide layer of 50% Ba and 50% Ta", "family": "dipole layers between amorphous silica and largely crystalline hafnia", "design": {"dopant": "Ta", "codopant": "Ba", "share": 50}, "added_cations_1e14_per_cm2": {"Ba": 3.63, "Ta": 3.63}, "method": "Learned potentials made this structure. NEP89 quenched the two films, and PET-MAD relaxed them, and then, with every mass set to 25 u, melted the middle of the stack at 5000 K, held it at 3200 K for 4.5 ps, cooled it to 1400 K in 9 ps and then to 100 K, and relaxed it. r²SCAN at 500 eV (PAW, Γ point, dipole correction) then relaxed it for up to 12 steps, towards 0.12 eV/Å. Atoms tagged 0 stayed where the potentials put them, and those tagged 2 moved as one body. The undoped stacks' and crystalline oxides' values were calculated beforehand in the DFT code, with the same PAW files. A threshold shift is the vacuum step of a blank, which is the same stack with a layer of HfO₂, less this stack's.", "check_against_measurements": "This method missed its check: for six elements, differences between mean shifts were 0.32 V off, where 0.25 was allowed and predicting no change gives 0.44. That supports a large change's direction, and not its size. The other quantities are unchecked. No measured shift was compared for Ba.", "limits": "There is no silicon channel, gate metal or fixed charge, and the layer was put at the interface by hand. The potentials have no explicit long-range electrostatics. PET-MAD's energies favour large dipoles more than r²SCAN's do, so it probably exaggerates differences between layers. The slab's free faces can set its gap. The melt's height is fixed by an assumed volume for each oxide, which the added thickness mostly repeats.", "note": "This is one small glass. Its step scatters from glass to glass by 0.6 to 1.2 V, depending on the layer, so only the mean of many is a prediction. A state's shares are as the DFT code divides it among the atoms, and another division would give other shares.", "zero_of_the_shifts": "The blank only adds HfO₂ to HfO₂, which should shift nothing, yet its vacuum step lies 0.26 ± 0.05 V from that of the stack with no layer, for an unknown cause. So the zero of these shifts is unsure by about that much, and those from the blank were mostly more negative than the measured ones.", "threshold_shift_of_all_cells_V": {"mean": -0.731, "standard_error": 0.082, "cells": 128, "mean_from_the_stack_with_no_layer": -0.466}, "r2SCAN": {"vacuum_step_hafnia_less_silica_eV": -1.093, "slab_gap_eV": 3.39, "highest_filled_state_shares": {"Si": 0.0, "O": 0.95, "Hf": 0.05, "Ta": 0.0, "Ba": 0.0}, "lowest_empty_state_shares": {"Si": 0.03, "O": 0.36, "Hf": 0.0, "Ta": 0.6, "Ba": 0.01}, "threshold_shift_V": -1.212, "largest_force_left_eV_per_angstrom": 0.117, "dopants": {"Ba": {"effective_coordination_number": 4.53, "oxygen_bond_angstrom": 2.625, "share_of_its_oxygens_on_Si": 0.44, "share_of_its_oxygens_on_Hf": 0.61}, "Ta": {"effective_coordination_number": 4.68, "oxygen_bond_angstrom": 1.914, "share_of_its_oxygens_on_Si": 0.63, "share_of_its_oxygens_on_Hf": 0.26}}, "Si_O_Si_bridges": 39, "oxygens_on_one_Si": 18, "O_O_bonds": 0}, "structure_from_the_learned_potentials": {"cell_angstrom": [10.5, 10.5, 30.0], "elements": "Si O Si Si Si O O Si O O Si O O O O O Si O Si O O O O Si O Si Si O O O O Si O O O Si Si Si O O O Si Si Si Si O Si O O O O O O Si O O Si O O O O O O O O O Si O O Si O O Hf Hf O O O O Hf O Hf O O O O O O O Hf O O O O Hf Hf O O O Hf Hf O O Hf Hf O O O Hf O O O O O O O Hf Hf O Hf O O O O O O O O Hf O Hf O Hf Hf O O Hf O Hf O Hf O Hf Hf O O O Ta Ta O Ba O Ta O Ba Ba O O O O Ta O O O Ba O O", "tags": "0001010000011000011101010110001101000011101101101010110000110100111010112122212111221112112122221221222122112211222122111122111212112112212211111111111111111111111111", "positions_angstrom": [[4.517, 4.554, 6.31], [3.075, 4.313, 7.004], [4.161, 9.939, 6.327], [5.176, 0.936, 11.559], [8.043, 7.101, 6.393], [4.19, 0.791, 10.329], [4.951, 3.144, 5.654], [3.866, 0.668, 8.808], [1.1, 3.578, 8.67], [8.564, 9.489, 8.759], [5.426, 1.963, 6.671], [2.086, 2.0, 14.115], [8.704, 0.08, 11.22], [9.339, 2.092, 8.399], [1.422, 2.11, 6.563], [8.844, 5.83, 5.796], [1.598, 0.598, 7.144], [4.256, 1.374, 12.833], [4.49, 8.791, 12.153], [8.778, 7.927, 10.968], [9.036, 8.365, 6.455], [5.656, 9.905, 11.808], [6.899, 2.22, 7.236], [8.801, 0.644, 12.732], [2.257, 0.732, 8.622], [5.092, 5.954, 11.23], [9.239, 9.286, 10.305], [7.51, 6.721, 7.891], [4.508, 1.939, 8.025], [8.569, 0.456, 6.502], [5.974, 4.873, 12.064], [3.746, 8.79, 15.258], [5.689, 4.797, 7.417], [2.263, 8.144, 15.273], [2.621, 10.382, 6.108], [6.006, 6.187, 8.189], [9.541, 4.578, 6.512], [8.461, 1.982, 7.017], [0.438, 9.377, 10.404], [5.684, 6.047, 9.755], [4.87, 7.877, 15.916], [9.264, 9.726, 7.292], [4.644, 3.941, 15.234], [1.182, 7.796, 14.109], [1.624, 3.633, 7.117], [1.878, 0.598, 11.809], [2.651, 1.729, 12.641], [5.227, 0.574, 5.856], [6.15, 2.196, 11.261], [0.638, 4.596, 6.253], [0.532, 4.319, 12.785], [5.017, 7.252, 7.469], [9.942, 1.846, 12.724], [1.614, 9.53, 11.519], [9.304, 4.631, 8.146], [4.519, 5.859, 5.319], [5.155, 7.275, 5.842], [0.322, 10.137, 7.336], [7.502, 1.501, 13.273], [1.151, 8.904, 12.928], [6.736, 7.377, 5.458], [1.72, 6.445, 13.401], [4.384, 8.617, 5.421], [4.37, 9.854, 7.967], [0.006, 5.759, 16.779], [9.779, 3.506, 10.604], [9.896, 3.371, 12.2], [8.979, 3.137, 5.995], [3.127, 8.865, 11.244], [10.008, 3.449, 9.031], [4.881, 5.118, 16.259], [8.472, 4.03, 12.754], [3.695, 2.877, 23.16], [1.941, 6.513, 20.602], [8.938, 1.466, 22.675], [3.697, 1.504, 24.635], [1.948, 3.995, 22.858], [7.174, 0.189, 20.759], [0.196, 2.88, 23.156], [7.147, 2.66, 21.075], [5.423, 1.266, 20.517], [3.504, 5.616, 11.341], [5.444, 1.466, 22.674], [3.693, 6.764, 24.606], [3.749, 10.221, 16.051], [0.233, 7.866, 21.038], [5.44, 10.225, 18.944], [1.95, 9.251, 22.846], [5.934, 6.73, 17.134], [8.674, 2.522, 18.956], [7.196, 4.325, 24.679], [0.366, 5.338, 20.357], [3.692, 4.322, 24.681], [0.198, 8.134, 23.127], [5.444, 5.473, 24.244], [8.944, 3.992, 22.864], [7.279, 8.274, 17.494], [3.701, 9.56, 24.665], [8.948, 0.21, 24.252], [0.242, 9.12, 19.33], [5.443, 3.992, 22.869], [0.198, 4.325, 24.673], [7.198, 8.131, 23.131], [5.421, 6.425, 20.498], [0.195, 6.764, 24.598], [5.441, 6.72, 22.652], [1.972, 10.391, 18.964], [9.115, 6.226, 20.587], [5.453, 9.249, 22.849], [1.948, 6.724, 22.648], [4.122, 9.033, 13.695], [7.71, 6.173, 16.158], [7.193, 1.506, 24.636], [0.2, 9.562, 24.665], [0.197, 1.506, 24.626], [8.998, 1.264, 20.52], [3.7, 8.132, 23.128], [7.193, 6.765, 24.607], [7.202, 3.846, 19.415], [3.743, 7.916, 21.036], [5.849, 5.307, 18.719], [1.721, 2.395, 17.327], [8.94, 6.721, 22.649], [7.202, 9.561, 24.67], [7.249, 5.299, 20.869], [3.632, 5.446, 20.43], [8.96, 10.224, 19.077], [1.947, 5.473, 24.237], [8.684, 0.565, 16.255], [7.193, 2.878, 23.162], [0.281, 2.492, 20.984], [7.252, 9.128, 19.367], [8.945, 5.472, 24.239], [0.214, 0.011, 20.808], [7.049, 7.88, 20.914], [5.45, 0.21, 24.253], [1.951, 1.468, 22.673], [2.484, 1.329, 15.927], [8.948, 9.25, 22.847], [1.951, 0.21, 24.251], [3.583, 2.533, 20.863], [1.905, 1.241, 20.638], [3.642, 9.149, 19.42], [9.127, 7.654, 19.192], [1.973, 7.822, 19.059], [5.296, 7.383, 11.992], [6.762, 3.228, 12.764], [9.797, 9.762, 15.641], [6.034, 3.496, 14.465], [3.539, 3.898, 18.442], [3.716, 0.049, 20.839], [9.118, 6.746, 17.324], [0.867, 0.136, 15.617], [9.929, 3.241, 16.899], [8.179, 7.109, 13.073], [5.103, 7.678, 18.869], [10.079, 8.605, 17.17], [3.587, 4.437, 14.074], [9.033, 9.943, 13.78], [2.419, 4.82, 12.686], [4.177, 2.582, 15.972], [2.612, 3.113, 11.805], [5.724, 2.482, 18.868], [6.185, 0.815, 16.663], [10.177, 7.819, 14.703], [8.604, 5.296, 18.626]]}, "structure_after_r2SCAN": {"cell_angstrom": [10.5, 10.5, 30.0], "elements": "Si O Si Si Si O O Si O O Si O O O O O Si O Si O O O O Si O Si Si O O O O Si O O O Si Si Si O O O Si Si Si Si O Si O O O O O O Si O O Si O O O O O O O O O Si O O Si O O Hf Hf O O O O Hf O Hf O O O O O O O Hf O O O O Hf Hf O O O Hf Hf O O Hf Hf O O O Hf O O O O O O O Hf Hf O Hf O O O O O O O O Hf O Hf O Hf Hf O O Hf O Hf O Hf O Hf Hf O O O Ta Ta O Ba O Ta O Ba Ba O O O O Ta O O O Ba O O", "tags": "0001010000011000011101010110001101000011101101101010110000110100111010112122212111221112112122221221222122112211222122111122111212112112212211111111111111111111111111", "positions_angstrom": [[4.517, 4.554, 6.31], [3.075, 4.313, 7.004], [4.161, 9.939, 6.327], [5.036, 0.912, 11.627], [8.043, 7.101, 6.393], [4.136, 0.742, 10.339], [4.951, 3.144, 5.654], [3.866, 0.668, 8.808], [1.1, 3.578, 8.67], [8.564, 9.489, 8.759], [5.426, 1.963, 6.671], [1.904, 1.984, 14.141], [8.623, 0.093, 11.208], [9.339, 2.092, 8.399], [1.422, 2.11, 6.563], [8.844, 5.83, 5.796], [1.598, 0.598, 7.144], [4.084, 1.352, 12.873], [4.362, 8.749, 12.214], [8.642, 7.942, 10.983], [9.036, 8.365, 6.455], [5.517, 9.891, 11.931], [6.899, 2.22, 7.236], [8.725, 0.647, 12.726], [2.257, 0.732, 8.622], [4.999, 5.93, 11.214], [9.158, 9.279, 10.324], [7.51, 6.721, 7.891], [4.508, 1.939, 8.025], [8.569, 0.456, 6.502], [5.885, 4.861, 12.057], [3.563, 8.734, 15.327], [5.689, 4.797, 7.417], [2.061, 8.131, 15.331], [2.621, 10.382, 6.108], [6.006, 6.187, 8.189], [9.541, 4.578, 6.512], [8.461, 1.982, 7.017], [0.348, 9.332, 10.423], [5.625, 6.046, 9.746], [4.651, 7.816, 16.031], [9.264, 9.726, 7.292], [4.516, 3.885, 15.246], [1.037, 7.749, 14.129], [1.624, 3.633, 7.117], [1.751, 0.558, 11.835], [2.48, 1.712, 12.672], [5.227, 0.574, 5.856], [6.006, 2.173, 11.332], [0.638, 4.596, 6.253], [0.417, 4.338, 12.817], [5.017, 7.252, 7.469], [9.864, 1.85, 12.705], [1.506, 9.491, 11.55], [9.304, 4.631, 8.146], [4.519, 5.859, 5.319], [5.155, 7.275, 5.842], [0.322, 10.137, 7.336], [7.436, 1.509, 13.281], [1.029, 8.855, 12.948], [6.736, 7.377, 5.458], [1.658, 6.42, 13.442], [4.384, 8.617, 5.421], [4.37, 9.854, 7.967], [-0.194, 5.683, 16.744], [9.748, 3.523, 10.596], [9.807, 3.38, 12.196], [8.979, 3.137, 5.995], [3.019, 8.836, 11.285], [10.008, 3.449, 9.031], [4.713, 5.053, 16.289], [8.369, 4.021, 12.722], [3.55, 2.738, 23.208], [1.781, 6.392, 20.654], [8.793, 1.327, 22.723], [3.552, 1.366, 24.683], [1.803, 3.856, 22.906], [7.031, 0.06, 20.805], [0.051, 2.741, 23.204], [7.002, 2.53, 21.113], [5.27, 1.144, 20.569], [3.417, 5.563, 11.315], [5.298, 1.327, 22.722], [3.548, 6.626, 24.654], [3.566, 10.182, 16.077], [0.074, 7.746, 21.076], [5.289, 10.122, 19.004], [1.805, 9.112, 22.894], [5.754, 6.645, 17.197], [8.521, 2.423, 18.996], [7.05, 4.186, 24.727], [0.196, 5.237, 20.388], [3.547, 4.184, 24.728], [0.053, 7.996, 23.174], [5.298, 5.334, 24.292], [8.799, 3.853, 22.912], [7.125, 8.169, 17.539], [3.556, 9.422, 24.712], [8.803, 0.071, 24.3], [0.105, 9.016, 19.369], [5.298, 3.854, 22.916], [0.052, 4.186, 24.721], [7.053, 7.992, 23.179], [5.269, 6.306, 20.555], [0.05, 6.626, 24.646], [5.296, 6.581, 22.7], [1.834, 10.287, 19.0], [8.952, 6.141, 20.627], [5.308, 9.11, 22.897], [1.802, 6.586, 22.696], [3.984, 8.914, 13.762], [7.516, 6.103, 16.172], [7.048, 1.368, 24.684], [0.054, 9.423, 24.712], [0.052, 1.367, 24.674], [8.858, 1.151, 20.565], [3.554, 7.993, 23.176], [7.048, 6.626, 24.655], [7.053, 3.732, 19.471], [3.594, 7.79, 21.083], [5.711, 5.208, 18.763], [1.582, 2.358, 17.355], [8.794, 6.582, 22.697], [7.057, 9.423, 24.718], [7.105, 5.172, 20.922], [3.479, 5.334, 20.467], [8.821, 10.124, 19.118], [1.802, 5.334, 24.285], [8.468, 0.442, 16.253], [7.048, 2.74, 23.209], [0.128, 2.362, 21.024], [7.121, 9.023, 19.429], [8.8, 5.334, 24.287], [0.077, -0.117, 20.846], [6.937, 7.74, 20.952], [5.305, 0.072, 24.301], [1.806, 1.329, 22.721], [2.318, 1.298, 15.946], [8.803, 9.111, 22.895], [1.806, 0.072, 24.298], [3.45, 2.405, 20.904], [1.763, 1.124, 20.688], [3.495, 9.034, 19.478], [8.992, 7.56, 19.208], [1.826, 7.707, 19.108], [5.179, 7.357, 11.988], [6.659, 3.219, 12.795], [9.644, 9.694, 15.653], [5.932, 3.486, 14.499], [3.413, 3.807, 18.481], [3.565, -0.081, 20.899], [8.931, 6.664, 17.344], [0.671, 0.148, 15.679], [9.76, 3.16, 16.949], [8.018, 7.077, 13.082], [4.959, 7.574, 18.933], [9.918, 8.522, 17.169], [3.491, 4.375, 14.055], [8.949, 9.933, 13.757], [2.319, 4.801, 12.68], [4.038, 2.521, 15.963], [2.437, 3.079, 11.814], [5.573, 2.382, 18.918], [6.008, 0.737, 16.764], [10.018, 7.761, 14.68], [8.439, 5.212, 18.642]]}, "run_times": ["melt and quench of 2 cells with the learned potential PET-MAD, 64 runs (166 atoms): 1,967 to 9,373 s each on 4 vCPUs (AMD EPYC, Intel Xeon).", "r²SCAN relaxation, 128 runs (166 atoms): 128 to 1,095 s each on 16 vCPUs (AMD EPYC, Intel Xeon).", "HSE06 single point, 4 runs (166 atoms): 546 to 1,048 s each on 16 vCPUs (AMD EPYC, Intel Xeon)."]}